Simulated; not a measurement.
{"formula": "LaMg6Sn6", "space_group": "Immm", "property": "orbital make-up of the electronic states", "method": {"name": "r²SCAN, with Löwdin's projections of the states", "program": "our DFT code", "known_error": "In our tests on 61 crystals, our DFT code and VASP agreed within 0.05 eV on a centre and 1 point on a share nine times in ten, but another choice of orbitals often changes a share by 10 to 60% of itself, and typically moves a centre by 0.1 eV, or by 0.3 for an early metal's d and 0.7 for a metal's p."}, "notes": ["Our DFT code projects the states on free atoms' orbitals, made orthogonal by Löwdin's method, and our own script averages over energy, so counts and shares are approximate.", "A shell's centre is the mean energy of the middle 80% of its filled states, over all its element's atoms, and its marks are the means around their 10% and 90% points. Its count includes its share of the bonds, so a formally empty shell has one too.", "Energies are from the Fermi level, and states are counted down to −12 eV, or −17 for La 5d, Sn 5s and Sn 5p. A shell may have gaps between its marks, so its centre is a mean and needn't be a level. Weight in a distant band can pull a mark far out, and the centre too.", "Densities of states are of both spins, and are converged to about 5%, except beside narrow peaks and in dips. Those at the Fermi level are averaged over about 0.1 eV, so beside a steep edge they take in its tail.", "The rest of the states lies in shells that aren't named, such as most elements' outer s, or in no orbital, as between the atoms. Most metals' empty p shells aren't projected on, so their neighbours' counts and shares take in part of that weight.", "The d shell of La is wide enough to take in part of the neighbours' states, so its weight in the filled states and at the Fermi level can be too high.", "The f shell of La is empty in the free atom, so its count is mixed in from other states, and its weight in the filled states and at the Fermi level depends much on the projection.", "These states are calculated without spin–orbit coupling, which would split Sn 5p.", "The remaining notes are on the crystal's structure and ground state.", "r²SCAN puts grey tin, the reference for Sn, about 0.1 eV per atom too far below white tin, the metal (against the real difference in Mehl et al., arXiv:2010.07168). So a metal's formation energy can be about 0.1 eV too high for each Sn atom, as our fit to measured intermetallics also finds, with a wide scatter. That changes its energy above the hull only where elemental Sn is a competing phase."], "structure": {"cell": {"a": 6.343, "b": 9.353, "c": 10.949}, "sites": [["La", "2a", 0, 0, 0], ["Mg", "4h", 0, 0.216, 0.5], ["Mg", "8k", 0.25, 0.25, 0.25], ["Sn", "4g", 0, 0.3469, 0], ["Sn", "4i", 0, 0, 0.3057], ["Sn", "4j", 0.5, 0, 0.142]], "relaxed_in": "r²SCAN", "starting_structure": "a calculated one from the Alexandria database"}, "values": {"filled_shells": {"La 5d": {"electrons_per_atom": 2.4, "centre_eV": -2.53, "lower_mark_eV": -7.2, "upper_mark_eV": -0.5}, "La 4f": {"electrons_per_atom": 0.2, "centre_eV": -1.13, "lower_mark_eV": -3.8, "upper_mark_eV": -0.2}, "Sn 5s": {"electrons_per_atom": 1.7, "centre_eV": -7.37, "lower_mark_eV": -9.1, "upper_mark_eV": -3.1}, "Sn 5p": {"electrons_per_atom": 3.4, "centre_eV": -2.49, "lower_mark_eV": -5.3, "upper_mark_eV": -0.6}}, "states_at_the_fermi_level_per_eV_per_atom": 0.34, "mean_states_per_eV_per_atom_in_ranges_from_the_fermi_level": {"−1.5 to 0 eV": 0.41, "−0.3 to 0 eV": 0.38, "0 to 0.3 eV": 0.36, "0 to 1.5 eV": 0.46}, "shares_at_the_fermi_level_percent": {"Sn 5p": 69, "La 5d": 9, "Sn 5s": 5, "La 4f": 3, "the rest": 14}, "states_at_the_fermi_level_per_eV_per_atom_of_its_element": {"La 5d": 0.39, "La 4f": 0.14, "Sn 5s": 0.037, "Sn 5p": 0.51}}, "ground_state": {"method": "r²SCAN", "program": "our DFT code", "energy_above_hull_meV_per_atom": 108, "magnetic_order": "none"}, "notes_on_the_results": {"notes": ["Within 1.5 eV of the Fermi level the density of states, per eV and atom and averaged over about 0.1 eV, is highest (0.67) at the upper end of that range. Within 1.5 eV of the Fermi level it is lowest (0.33) at +0.05 eV."]}, "run_times": {"this_property": ["Our DFT code, r²SCAN single point with density of states (13 atoms, 7×7×7 k-mesh, 12×12×12 k-mesh for the density of states): 61 s on 16 vCPUs (Intel Xeon)."]}}